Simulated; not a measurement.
{"material": "amorphous Ca₂Sc₂O₅ on SiGe", "family": "amorphous insulators on silicon, germanium and other cubic channels", "design": {"channel": "SiGe", "host": "Ca", "guest": "Sc", "share": 0.5, "nitrogen": 0}, "what": "one periodic stack of amorphous Ca₂Sc₂O₅ and SiGe(001), with two interfaces", "formula": "Ca28Sc28Ge44O86Si44", "method": "A stack is periodic, with two abrupt interfaces on SiGe(001), and has no native oxide, interlayer, hydrogen or fixed charge. The insulator has just enough extra anions to take the electrons of the faces' cut bonds. The channel is an unstrained, ordered cell of eight atoms, and not a random alloy. The insulator was melted and quenched between the faces by the learned potential PET-MAD, with every mass set to 25 u, under restraints that keep the channel whole, its back bonds free of anions, the anions apart and the film unpolarised. Then r²SCAN relaxed it for up to about eight steps at one k-point, with the channel's inner planes held, and lined up the two sides by the potentials at their atoms. The insulator's edges are medians over 6 cells of the glass alone, which PET-MAD quenched and r²SCAN relaxed. They are from PBE0 with 1/ε∞ of exact exchange, in one snapshot of PET-MAD's zero-point and 300 K vibrations. The channel's edges are HSE06's at r²SCAN's lattice, with the valence edge raised as spin–orbit coupling raises r²SCAN's. The code is our DFT code, but for the channel's lattice and spin–orbit shift and the glass's ε∞, which are VASP's.", "check_against_measurements": {"summary": "This method failed its check, against internal photoemission from one group on 12 channels and photoemission from seven groups on silicon. Between channels, a change in the insulator's conduction edge over the channel's valence edge was 0.68 eV off (root mean square), where 0.5 was allowed and predicting no change gives 0.70. A change of insulator was 0.69 eV off for electrons, against 0.64, and 0.87 for holes, against 0.92. Without silica, both were about twice as far off as predicting no change. Against internal photoemission, the conduction edges of insulators other than silica lay 0.5 eV too low on silicon, on average, and 0.5 eV too high on germanium. Barriers for holes were 0.7 eV too high on average, and Al₂O₃'s and HfO₂'s on silicon 0.9 to 2.3 eV too high. Nine of the alloy channels weren't compared, SiGe among them. The channel's gap, which the barrier for electrons subtracts, is unchecked, as are the density, the permittivity and the bonds.", "properties": {}}, "caveats": ["The potential feels no long-range field, and it sets where the ions near the interface end up, and so the interface's dipole. Melting eight pairs again in r²SCAN moved their mean barriers by up to 0.7 eV, and the standard errors leave that out.", "A stack has a gap if r²SCAN gives it over 0.3 eV at its one k-point. The others are averaged in, and the mean is unsound if they are the majority.", "By our own rule, a cell is partly crystallised if its cations' strongest Bragg peak is over half a perfect crystal's. Glassy ones have 0.15 to 0.4 of it, and some lie between.", "The hybrid's gaps of these glasses can miss those of real films by about 2 eV either way. Silica's is 9.9 eV against a measured 8.9 (Afanas'ev and Stesmans, 2000)."], "this_stack": {"electron_barrier_ev": 2.027, "hole_barrier_ev": 2.743, "r2scan_gap_at_one_k_point_ev": 1.209}, "mean_of_all_stacks": {"electron_barrier_ev": 2.168, "hole_barrier_ev": 2.602, "percent_with_a_gap": 100.0}, "partly_crystallised": false, "strongest_bragg_peak_of_the_cations": 0.176, "mean_atom_of_the_channel_faces": {"bonds_to_insulator_anions": 1.938, "bonds_to_insulator_cations": 0.0, "bonds_along_the_face": 0.125, "share_with_under_four_bonds": 0.0}, "largest_force_left_ev_angstrom": 0.065, "quench_ps": 13.8, "structure_from_learned_potential": {"lattice_angstrom": [[11.106, 0.0, 0.0], [0.0, 11.106, 0.0], [0.0, 0.0, 33.335]], "sites_fractional": [["Si", 0.0186, 0.0283, 0.4182], ["Ge", 0.235, 0.25, 0.4118], ["Si", 0.0162, 0.5274, 0.4235], ["Ge", 0.2274, 0.7378, 0.419], ["Si", 0.534, 0.0433, 0.4184], ["Ge", 0.7136, 0.1877, 0.4119], ["Si", 0.5535, 0.4777, 0.4253], ["Ge", 0.7271, 0.7367, 0.4195], ["Si", 0.1055, 0.3841, 0.3761], ["Ge", 0.3833, 0.1284, 0.3744], ["Si", 0.1187, 0.8812, 0.3771], ["Ge", 0.3644, 0.6213, 0.377], ["Si", 0.6369, 0.3613, 0.375], ["Ge", 0.8786, 0.1144, 0.3722], ["Si", 0.6125, 0.8789, 0.3782], ["Ge", 0.8807, 0.6298, 0.3787], ["Si", 0.9985, 0.2497, 0.3333], ["Ge", 0.2491, 0.9995, 0.3342], ["Si", 0.0022, 0.7529, 0.3348], ["Ge", 0.2405, 0.4964, 0.3334], ["Si", 0.5046, 0.2534, 0.3328], ["Ge", 0.7436, 0.9911, 0.333], ["Si", 0.5004, 0.7471, 0.3356], ["Ge", 0.7532, 0.5014, 0.335], ["Si", 0.1223, 0.125, 0.2915], ["Ge", 0.3778, 0.375, 0.2915], ["Si", 0.1223, 0.625, 0.2915], ["Ge", 0.3778, 0.875, 0.2915], ["Si", 0.6223, 0.125, 0.2915], ["Ge", 0.8778, 0.375, 0.2915], ["Si", 0.6223, 0.625, 0.2915], ["Ge", 0.8778, 0.875, 0.2915], ["Si", 0.0027, 0.0, 0.2499], ["Ge", 0.2472, 0.25, 0.2499], ["Si", 0.0027, 0.5, 0.2499], ["Ge", 0.2472, 0.75, 0.2499], ["Si", 0.5027, 0.0, 0.2499], ["Ge", 0.7472, 0.25, 0.2499], ["Si", 0.5027, 0.5, 0.2499], ["Ge", 0.7472, 0.75, 0.2499], ["Si", 0.1223, 0.375, 0.2082], ["Ge", 0.3778, 0.125, 0.2082], ["Si", 0.1223, 0.875, 0.2082], ["Ge", 0.3778, 0.625, 0.2082], ["Si", 0.6223, 0.375, 0.2082], ["Ge", 0.8778, 0.125, 0.2082], ["Si", 0.6223, 0.875, 0.2082], ["Ge", 0.8778, 0.625, 0.2082], ["Si", 0.0027, 0.25, 0.1666], ["Ge", 0.2472, 0.0, 0.1666], ["Si", 0.0027, 0.75, 0.1666], ["Ge", 0.2472, 0.5, 0.1666], ["Si", 0.5027, 0.25, 0.1666], ["Ge", 0.7472, 0.0, 0.1666], ["Si", 0.5027, 0.75, 0.1666], ["Ge", 0.7472, 0.5, 0.1666], ["Si", 0.1223, 0.125, 0.1249], ["Ge", 0.3778, 0.375, 0.1249], ["Si", 0.1223, 0.625, 0.1249], ["Ge", 0.3778, 0.875, 0.1249], ["Si", 0.6223, 0.125, 0.1249], ["Ge", 0.8778, 0.375, 0.1249], ["Si", 0.6223, 0.625, 0.1249], ["Ge", 0.8778, 0.875, 0.1249], ["Si", 0.0057, 0.9993, 0.0828], ["Ge", 0.2488, 0.2492, 0.0806], ["Si", 0.0041, 0.5019, 0.0825], ["Ge", 0.2531, 0.7451, 0.0828], ["Si", 0.5076, 0.9979, 0.0845], ["Ge", 0.7467, 0.2521, 0.082], ["Si", 0.5044, 0.502, 0.0813], ["Ge", 0.7482, 0.7506, 0.0802], ["Si", 0.125, 0.3822, 0.039], ["Ge", 0.3929, 0.123, 0.0424], ["Si", 0.1304, 0.8737, 0.0425], ["Ge", 0.3897, 0.6318, 0.0378], ["Si", 0.6237, 0.3807, 0.0382], ["Ge", 0.8887, 0.1321, 0.0421], ["Si", 0.6253, 0.8861, 0.0388], ["Ge", 0.8871, 0.6293, 0.0384], ["Si", 0.9868, 0.2746, 0.9989], ["Ge", 0.277, 0.9816, 0.0015], ["Si", 0.0308, 0.7413, 0.9987], ["Ge", 0.2452, 0.5193, 0.9956], ["Si", 0.5241, 0.232, 0.9984], ["Ge", 0.743, 0.0359, 0.9975], ["Si", 0.491, 0.781, 0.9957], ["Ge", 0.7734, 0.4881, 0.9948], ["O", 0.6451, 0.1792, 0.8417], ["Sc", 0.4544, 0.1485, 0.5222], ["Sc", 0.6263, 0.607, 0.5002], ["O", 0.4, 0.3164, 0.5347], ["O", 0.905, 0.3399, 0.5425], ["Sc", 0.5847, 0.3593, 0.8477], ["Ca", 0.0025, 0.9144, 0.6598], ["Ca", 0.957, 0.1777, 0.7332], ["O", 0.5714, 0.9833, 0.7728], ["O", 0.1813, 0.4394, 0.5216], ["O", 0.8966, 0.7226, 0.6373], ["O", 0.6752, 0.7322, 0.7885], ["O", 0.4218, 0.3246, 0.8784], ["Sc", 0.6636, 0.0536, 0.575], ["O", 0.0436, 0.2219, 0.9588], ["Sc", 0.404, 0.471, 0.7699], ["O", 0.6426, 0.9487, 0.6281], ["Ca", 0.8775, 0.2573, 0.8237], ["Sc", 0.0432, 0.3014, 0.8994], ["O", 0.3909, 0.454, 0.7119], ["O", 0.8311, 0.0969, 0.779], ["O", 0.614, 0.3934, 0.6413], ["Ca", 0.1434, 0.2281, 0.5083], ["O", 0.8989, 0.1947, 0.8919], ["Sc", 0.481, 0.8463, 0.6406], ["Ca", 0.7799, 0.0279, 0.8761], ["O", 0.2218, 0.0473, 0.9577], ["O", 0.6135, 0.6955, 0.6299], ["O", 0.4121, 0.5115, 0.4163], ["Ca", 0.6635, 0.1989, 0.7693], ["O", 0.1977, 0.2053, 0.8912], ["O", 0.1452, 0.9151, 0.7073], ["Ca", 0.7613, 0.7911, 0.9402], ["O", 0.5642, 0.3975, 0.7887], ["O", 0.8759, 0.4165, 0.63], ["Sc", 0.2397, 0.188, 0.7645], ["O", 0.6433, 0.1591, 0.9795], ["O", 0.3488, 0.7058, 0.8944], ["O", 0.1261, 0.6192, 0.4355], ["Sc", 0.7478, 0.0436, 0.6666], ["O", 0.7533, 0.5159, 0.9434], ["Ca", 0.9525, 0.2136, 0.6032], ["Ca", 0.5073, 0.1995, 0.6396], ["Sc", 0.2628, 0.0975, 0.5894], ["O", 0.281, 0.4956, 0.9449], ["O", 0.8041, 0.9972, 0.9501], ["O", 0.1506, 0.2149, 0.7084], ["O", 0.615, 0.7387, 0.5401], ["O", 0.1311, 0.6399, 0.9848], ["O", 0.9879, 0.9427, 0.8715], ["O", 0.2889, 0.5127, 0.8462], ["Ca", 0.7802, 0.9083, 0.7655], ["O", 0.3183, 0.1527, 0.8186], ["O", 0.9531, 0.4775, 0.4636], ["O", 0.6351, 0.1356, 0.521], ["O", 0.5046, 0.8294, 0.7123], ["O", 0.7588, 0.3888, 0.865], ["Sc", 0.3993, 0.5157, 0.8943], ["O", 0.4001, 0.7685, 0.586], ["Ca", 0.264, 0.3794, 0.5843], ["O", 0.6648, 0.4971, 0.551], ["Sc", 0.5331, 0.6198, 0.5795], ["O", 0.6257, 0.6066, 0.4325], ["O", 0.2923, 0.799, 0.4628], ["Ca", 0.4888, 0.0414, 0.8349], ["O", 0.4392, 0.2629, 0.9614], ["O", 0.1235, 0.7044, 0.8498], ["O", 0.2889, 0.2913, 0.4596], ["O", 0.4087, 0.0005, 0.6603], ["Sc", 0.7257, 0.3819, 0.5972], ["O", 0.3906, 0.6543, 0.7756], ["O", 0.8247, 0.3408, 0.7512], ["O", 0.3053, 0.2287, 0.6363], ["O", 0.9793, 0.8046, 0.9591], ["O", 0.0737, 0.3185, 0.8386], ["Sc", 0.7464, 0.7313, 0.6725], ["Sc", 0.5001, 0.0123, 0.7173], ["Sc", 0.2707, 0.3125, 0.8428], ["Sc", 0.0007, 0.478, 0.5231], ["O", 0.1379, 0.2175, 0.5738], ["O", 0.24, 0.8469, 0.7899], ["Ca", 0.3008, 0.7725, 0.7241], ["Sc", 0.9722, 0.566, 0.6177], ["O", 0.8267, 0.7192, 0.8828], ["Sc", 0.2839, 0.6536, 0.6159], ["O", 0.9132, 0.1068, 0.6642], ["O", 0.5631, 0.4195, 0.47], ["O", 0.7376, 0.7729, 0.4705], ["O", 0.3541, 0.7124, 0.6633], ["Ca", 0.7967, 0.769, 0.572], ["O", 0.8672, 0.3524, 0.9848], ["O", 0.7916, 0.1923, 0.4577], ["O", 0.5559, 0.5348, 0.8689], ["O", 0.7287, 0.1965, 0.6047], ["O", 0.6265, 0.1378, 0.6983], ["O", 0.8014, 0.8918, 0.696], ["O", 0.9507, 0.6088, 0.5612], ["Ca", 0.7864, 0.9895, 0.4884], ["O", 0.4607, 0.8218, 0.8346], ["O", 0.3833, 0.0126, 0.8937], ["O", 0.1622, 0.0054, 0.6268], ["Ca", 0.0872, 0.5121, 0.8225], ["Sc", 0.3589, 0.436, 0.4952], ["O", 0.4755, 0.023, 0.4631], ["Ca", 0.7535, 0.2928, 0.9263], ["O", 0.0977, 0.0878, 0.7819], ["Ca", 0.2693, 0.9957, 0.4622], ["O", 0.0144, 0.4835, 0.8994], ["O", 0.2809, 0.0684, 0.5231], ["Ca", 0.2362, 0.375, 0.6806], ["O", 0.5591, 0.7437, 0.9552], ["Ca", 0.6366, 0.7148, 0.8547], ["Ca", 0.5137, 0.5518, 0.6722], ["O", 0.8974, 0.573, 0.8238], ["Ca", 0.1491, 0.6391, 0.9142], ["O", 0.1284, 0.1274, 0.4318], ["Ca", 0.7299, 0.3102, 0.5045], ["O", 0.7198, 0.5853, 0.7042], ["Sc", 0.5203, 0.7985, 0.7765], ["O", 0.2613, 0.3648, 0.7808], ["O", 0.3858, 0.874, 0.9781], ["O", 0.1467, 0.5274, 0.6275], ["Ca", 0.013, 0.0153, 0.9369], ["O", 0.3993, 0.5252, 0.6069], ["Sc", 0.0965, 0.9171, 0.7659], ["Sc", 0.9622, 0.7786, 0.8438], ["O", 0.8012, 0.9584, 0.5544], ["Sc", 0.3053, 0.7167, 0.8313], ["Sc", 0.2414, 0.0723, 0.679], ["Ca", 0.1698, 0.0381, 0.8476], ["O", 0.466, 0.0909, 0.5784], ["Sc", 0.8507, 0.5364, 0.8817], ["Ca", 0.7655, 0.3917, 0.6895], ["O", 0.3501, 0.093, 0.7304], ["O", 0.9548, 0.8303, 0.7865], ["Sc", 0.4562, 0.8526, 0.9071], ["O", 0.9693, 0.9716, 0.4583], ["Sc", 0.3375, 0.1603, 0.923], ["Ca", 0.42, 0.799, 0.5186], ["O", 0.6266, 0.8913, 0.8909], ["O", 0.4475, 0.5957, 0.5135], ["Ca", 0.7547, 0.5369, 0.7756]]}, "structure_after_r2scan": {"lattice_angstrom": [[11.106, 0.0, 0.0], [0.0, 11.106, 0.0], [0.0, 0.0, 33.335]], "sites_fractional": [["Si", 0.0194, 0.0263, 0.4191], ["Ge", 0.235, 0.246, 0.4102], ["Si", 0.0135, 0.5215, 0.4235], ["Ge", 0.2234, 0.7303, 0.4193], ["Si", 0.5327, 0.0434, 0.4171], ["Ge", 0.7112, 0.1851, 0.4107], ["Si", 0.5503, 0.4794, 0.4247], ["Ge", 0.7257, 0.7388, 0.4208], ["Si", 0.1057, 0.3814, 0.3761], ["Ge", 0.3827, 0.1281, 0.3731], ["Si", 0.1156, 0.8772, 0.3778], ["Ge", 0.3597, 0.6246, 0.3752], ["Si", 0.6363, 0.362, 0.375], ["Ge", 0.8795, 0.1144, 0.3726], ["Si", 0.6122, 0.8755, 0.3785], ["Ge", 0.8775, 0.629, 0.38], ["Si", 0.9981, 0.2487, 0.3329], ["Ge", 0.2469, 0.9969, 0.3343], ["Si", 0.9994, 0.7503, 0.3348], ["Ge", 0.2395, 0.4947, 0.3329], ["Si", 0.5046, 0.2541, 0.3323], ["Ge", 0.7438, 0.99, 0.333], ["Si", 0.4998, 0.7476, 0.335], ["Ge", 0.7529, 0.5009, 0.3349], ["Si", 0.1223, 0.125, 0.2915], ["Ge", 0.3778, 0.375, 0.2915], ["Si", 0.1223, 0.625, 0.2915], ["Ge", 0.3778, 0.875, 0.2915], ["Si", 0.6223, 0.125, 0.2915], ["Ge", 0.8778, 0.375, 0.2915], ["Si", 0.6223, 0.625, 0.2915], ["Ge", 0.8778, 0.875, 0.2915], ["Si", 0.0027, 0.0, 0.2499], ["Ge", 0.2472, 0.25, 0.2499], ["Si", 0.0027, 0.5, 0.2499], ["Ge", 0.2472, 0.75, 0.2499], ["Si", 0.5027, 0.0, 0.2499], ["Ge", 0.7472, 0.25, 0.2499], ["Si", 0.5027, 0.5, 0.2499], ["Ge", 0.7472, 0.75, 0.2499], ["Si", 0.1223, 0.375, 0.2082], ["Ge", 0.3778, 0.125, 0.2082], ["Si", 0.1223, 0.875, 0.2082], ["Ge", 0.3778, 0.625, 0.2082], ["Si", 0.6223, 0.375, 0.2082], ["Ge", 0.8778, 0.125, 0.2082], ["Si", 0.6223, 0.875, 0.2082], ["Ge", 0.8778, 0.625, 0.2082], ["Si", 0.0027, 0.25, 0.1666], ["Ge", 0.2472, 0.0, 0.1666], ["Si", 0.0027, 0.75, 0.1666], ["Ge", 0.2472, 0.5, 0.1666], ["Si", 0.5027, 0.25, 0.1666], ["Ge", 0.7472, 0.0, 0.1666], ["Si", 0.5027, 0.75, 0.1666], ["Ge", 0.7472, 0.5, 0.1666], ["Si", 0.1223, 0.125, 0.1249], ["Ge", 0.3778, 0.375, 0.1249], ["Si", 0.1223, 0.625, 0.1249], ["Ge", 0.3778, 0.875, 0.1249], ["Si", 0.6223, 0.125, 0.1249], ["Ge", 0.8778, 0.375, 0.1249], ["Si", 0.6223, 0.625, 0.1249], ["Ge", 0.8778, 0.875, 0.1249], ["Si", 0.0031, 0.0008, 0.0836], ["Ge", 0.2454, 0.251, 0.0816], ["Si", 0.0033, 0.5014, 0.0828], ["Ge", 0.2506, 0.7475, 0.0826], ["Si", 0.5035, 0.9999, 0.085], ["Ge", 0.742, 0.2563, 0.0827], ["Si", 0.5011, 0.5037, 0.0816], ["Ge", 0.7473, 0.7503, 0.0818], ["Si", 0.1199, 0.3787, 0.0382], ["Ge", 0.3844, 0.1241, 0.0437], ["Si", 0.1238, 0.8755, 0.0426], ["Ge", 0.3866, 0.6327, 0.0374], ["Si", 0.6179, 0.3831, 0.0379], ["Ge", 0.8814, 0.132, 0.0442], ["Si", 0.6195, 0.8794, 0.041], ["Ge", 0.8848, 0.6304, 0.0406], ["Si", 0.9698, 0.2757, 0.0001], ["Ge", 0.2672, 0.9858, 0.0026], ["Si", 0.025, 0.7399, 0.9994], ["Ge", 0.2387, 0.5199, 0.9973], ["Si", 0.5182, 0.2289, 0.0007], ["Ge", 0.7381, 0.0243, 0.0025], ["Si", 0.4836, 0.7862, 0.9958], ["Ge", 0.7676, 0.4982, 0.997], ["O", 0.6262, 0.1686, 0.8388], ["Sc", 0.4463, 0.1336, 0.5233], ["Sc", 0.6005, 0.5784, 0.5021], ["O", 0.3827, 0.298, 0.5353], ["O", 0.8723, 0.3261, 0.5444], ["Sc", 0.5776, 0.3425, 0.8544], ["Ca", 0.9857, 0.8904, 0.661], ["Ca", 0.942, 0.1568, 0.7357], ["O", 0.5571, 0.967, 0.7716], ["O", 0.1623, 0.4165, 0.5224], ["O", 0.8826, 0.6993, 0.6362], ["O", 0.6641, 0.7142, 0.784], ["O", 0.4117, 0.3123, 0.8793], ["Sc", 0.6531, 0.0314, 0.5764], ["O", 0.0001, 0.2114, 0.9579], ["Sc", 0.4041, 0.4503, 0.7693], ["O", 0.6224, 0.9279, 0.629], ["Ca", 0.8513, 0.2782, 0.8255], ["Sc", 0.0328, 0.2912, 0.9001], ["O", 0.3916, 0.4238, 0.7115], ["O", 0.8158, 0.0734, 0.7881], ["O", 0.6068, 0.3686, 0.6362], ["Ca", 0.1392, 0.2029, 0.5062], ["O", 0.9094, 0.1647, 0.884], ["Sc", 0.464, 0.8236, 0.6414], ["Ca", 0.77, 0.0219, 0.8564], ["O", 0.2135, 0.0504, 0.9582], ["O", 0.596, 0.6742, 0.6302], ["O", 0.413, 0.5168, 0.4133], ["Ca", 0.6502, 0.1797, 0.7696], ["O", 0.1897, 0.2095, 0.8947], ["O", 0.1332, 0.8929, 0.7067], ["Ca", 0.7591, 0.7849, 0.9352], ["O", 0.5622, 0.3859, 0.7926], ["O", 0.8689, 0.39, 0.6297], ["Sc", 0.2271, 0.1743, 0.7644], ["O", 0.6365, 0.1476, 0.9865], ["O", 0.3408, 0.6931, 0.8939], ["O", 0.1236, 0.6119, 0.4369], ["Sc", 0.7332, 0.0271, 0.6649], ["O", 0.7619, 0.5647, 0.9495], ["Ca", 0.955, 0.174, 0.609], ["Ca", 0.494, 0.183, 0.6387], ["Sc", 0.2504, 0.0768, 0.5895], ["O", 0.2741, 0.4908, 0.9468], ["O", 0.7963, 0.9989, 0.9537], ["O", 0.1361, 0.2014, 0.7085], ["O", 0.6001, 0.7161, 0.5395], ["O", 0.1254, 0.639, 0.9852], ["O", 0.974, 0.9297, 0.8725], ["O", 0.2704, 0.4993, 0.8496], ["Ca", 0.7696, 0.8859, 0.7632], ["O", 0.2872, 0.1362, 0.8207], ["O", 0.949, 0.4672, 0.4629], ["O", 0.6285, 0.1317, 0.5258], ["O", 0.486, 0.8116, 0.7119], ["O", 0.7362, 0.3501, 0.8871], ["Sc", 0.39, 0.5076, 0.8959], ["O", 0.3833, 0.748, 0.5876], ["Ca", 0.2469, 0.3579, 0.5845], ["O", 0.6485, 0.4744, 0.5507], ["Sc", 0.5209, 0.5942, 0.5806], ["O", 0.6266, 0.6045, 0.4367], ["O", 0.291, 0.7889, 0.4631], ["Ca", 0.4603, 0.0323, 0.8319], ["O", 0.4388, 0.2541, 0.9618], ["O", 0.1096, 0.687, 0.8503], ["O", 0.2826, 0.285, 0.4589], ["O", 0.3857, 0.9786, 0.6599], ["Sc", 0.7284, 0.3478, 0.5934], ["O", 0.3865, 0.6316, 0.7762], ["O", 0.8056, 0.3136, 0.7492], ["O", 0.2897, 0.2086, 0.6357], ["O", 0.9721, 0.8006, 0.9594], ["O", 0.0632, 0.2988, 0.8372], ["Sc", 0.7323, 0.7089, 0.6707], ["Sc", 0.4841, 0.9947, 0.7159], ["Sc", 0.2609, 0.3045, 0.8433], ["Sc", 0.982, 0.4541, 0.5231], ["O", 0.1259, 0.1944, 0.5718], ["O", 0.233, 0.8142, 0.7862], ["Ca", 0.2892, 0.7439, 0.7235], ["Sc", 0.959, 0.5429, 0.6176], ["O", 0.8254, 0.6916, 0.8775], ["Sc", 0.2708, 0.6297, 0.6164], ["O", 0.9031, 0.0829, 0.6693], ["O", 0.5483, 0.4141, 0.4687], ["O", 0.7489, 0.7947, 0.4684], ["O", 0.3425, 0.6833, 0.6641], ["Ca", 0.7907, 0.7461, 0.5667], ["O", 0.8559, 0.3613, 0.9857], ["O", 0.7792, 0.1822, 0.4583], ["O", 0.552, 0.5231, 0.8727], ["O", 0.7279, 0.1605, 0.6108], ["O", 0.613, 0.1181, 0.6978], ["O", 0.786, 0.8695, 0.6947], ["O", 0.9386, 0.5855, 0.5607], ["Ca", 0.7906, 0.9891, 0.4897], ["O", 0.4505, 0.8077, 0.8345], ["O", 0.4069, 0.0095, 0.8977], ["O", 0.1345, 0.998, 0.6268], ["Ca", 0.0565, 0.4975, 0.8287], ["Sc", 0.3374, 0.4205, 0.497], ["O", 0.4757, 0.0279, 0.4622], ["Ca", 0.7724, 0.217, 0.9342], ["O", 0.082, 0.0681, 0.7776], ["Ca", 0.2731, 0.9857, 0.4592], ["O", 0.9997, 0.4704, 0.8988], ["O", 0.2766, 0.0479, 0.5219], ["Ca", 0.2289, 0.356, 0.6808], ["O", 0.551, 0.7582, 0.9543], ["Ca", 0.6362, 0.6934, 0.85], ["Ca", 0.5059, 0.523, 0.67], ["O", 0.8505, 0.4864, 0.8265], ["Ca", 0.1411, 0.6269, 0.9146], ["O", 0.1328, 0.1231, 0.4299], ["Ca", 0.7078, 0.3017, 0.5024], ["O", 0.7058, 0.558, 0.7011], ["Sc", 0.5066, 0.783, 0.7753], ["O", 0.2614, 0.3484, 0.7816], ["O", 0.3716, 0.8736, 0.9829], ["O", 0.1336, 0.5062, 0.6281], ["Ca", 0.0038, 0.0019, 0.9368], ["O", 0.386, 0.5013, 0.6076], ["Sc", 0.0914, 0.8944, 0.7657], ["Sc", 0.957, 0.7753, 0.846], ["O", 0.7913, 0.9393, 0.5556], ["Sc", 0.2941, 0.6973, 0.8312], ["Sc", 0.2225, 0.0539, 0.6796], ["Ca", 0.0879, 0.0827, 0.8446], ["O", 0.454, 0.0724, 0.5793], ["Sc", 0.8236, 0.51, 0.8894], ["Ca", 0.7517, 0.3622, 0.686], ["O", 0.3364, 0.0785, 0.7306], ["O", 0.945, 0.8125, 0.7872], ["Sc", 0.4636, 0.8411, 0.9012], ["O", 0.9784, 0.9845, 0.4625], ["Sc", 0.3381, 0.155, 0.9223], ["Ca", 0.4036, 0.7806, 0.5215], ["O", 0.6374, 0.8712, 0.8842], ["O", 0.4252, 0.5752, 0.5173], ["Ca", 0.729, 0.51, 0.7714]]}, "definitions": "The barrier for holes is the channel's valence edge less the insulator's, and that for electrons is the insulator's conduction edge less the channel's. By our own rule, the glass's valence edge passes over one filled level for every 20 anions, which in oxides usually puts it 0.2 to 0.7 eV under the highest, and with nitrogen can put it further. Its conduction edge passes over up to as many empty levels that are spread over fewer than ten atoms.", "run_times": ["r²SCAN and HSE06 on the channel's crystal in our DFT code (8 atoms): 40 s on 16 vCPUs (AMD EPYC).", "melt, quench and vibrations of the glass with PET-MAD, 6 runs (108 atoms): 1,427 to 1,481 s each on 4 vCPUs (Intel Xeon).", "r²SCAN relaxation of the glass in our DFT code, 6 runs (108 atoms): 115 to 456 s each on 16 vCPUs (AMD EPYC).", "levels of the glass in our DFT code, once with HSE06 and twice with dielectric-dependent PBE0, 6 runs (108 atoms): 247 to 586 s each on 16 vCPUs (AMD EPYC, Intel Xeon).", "melt and quench of the insulator on the channel with PET-MAD, 10 runs (230 atoms): 980 to 1,509 s each on 16 vCPUs (AMD EPYC, Intel Xeon).", "r²SCAN relaxation of the stack in our DFT code, 10 runs (230 atoms): 177 to 952 s each on 16 vCPUs (AMD EPYC, Intel Xeon)."]}